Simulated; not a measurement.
{"formula": "K3Ca4F12", "space_group": "Im-3", "property": "magnetic ground state among collinear orders", "method": {"name": "r²SCAN", "program": "dft", "known_error": "On oxides and halides that come out as metals without a U in our tests, it told rightly whether a magnet has a net moment or is an antiferromagnet in 25 of 44, and gave moments to 32 of 38 that have no magnetic order. Its competing phases and elements may have used any of our builds. Put on one zero, their energies agreed within 0.13 meV per atom in nine of ten, but about one magnetic run in fifty ended in another state."}, "notes": ["The moments are spins alone, and a site's is that within a sphere whose radius is about 0.4 of its atom's shortest bond.", "r²SCAN can give a metal moments that are too large, or that the real one lacks, and can choose the wrong order."], "caution": "Some of these results are doubtful; see the notes after them.", "structure": {"cell": {"a": 8.791}, "sites": [["K", "6b", 0, 0.5, 0.5], ["Ca", "8c", 0.25, 0.25, 0.25], ["F", "24g", 0, 0.2281, 0.294]], "relaxed_in": "r²SCAN", "starting_structure": "a calculated one from the Alexandria database"}, "values": {"magnetic_order": "ferromagnetic", "kind_of_order_is_decided_in_this_method": false, "net_moment_μB_per_formula_unit": 1.0, "magnetisation_T": 0.034, "site_moments_μB": {"F": 0.08}, "spin_polarisation_at_fermi_level_percent": -100, "whole_band_gap_of_the_insulating_spin_eV": 7.78, "list_of_orders": [{"order": "parallel spins", "energy_meV_per_magnetic_atom": 0}, {"order": "no moments", "energy_meV_per_magnetic_atom": 3.7}]}, "ground_state": {"method": "r²SCAN", "program": "dft", "energy_above_hull_meV_per_atom": 84}, "notes_on_the_results": {"notes": ["By their coarse meshes of k-points, the list's energies can be several meV off.", "The polarisation is averaged over about 0.1 eV, and is negative since it favours the minority spin.", "The magnetic order is undecided, since the lowest states are too close to rank with confidence. One of them has no moments, and the values are for another.", "This is the lowest state found from eight collinear starts. The list's distances and energies, per F, are from rougher runs with fewer k-points, on the structure relaxed from parallel spins. With the full k-points, and relaxed only where that promised a gain, the best other state lies 3.7 meV per F higher.", "It is a half-metal, with its gap in the majority spin. The crystal's carriers and moments are those of holes in its anions' p bands. A functional without exact exchange spreads such holes too far, and so can a hybrid on the same symmetric structure. A real crystal would probably trap them, on single anions or in bonds between two, and not be a magnetic metal."]}}